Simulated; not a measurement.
{"formula": "Cs3SrMg2H9", "space_group": "P-3m1", "property": "spin–orbit splittings at the band edges", "method": {"name": "r²SCAN with spin–orbit coupling", "program": "dft", "known_error": "In our tests on 11 semiconductors with no atom heavier than tellurium, r²SCAN's split-off energies were typically 5% under the measured ones (in Carrier and Wei, arXiv:cond-mat/0403409), while its gaps are usually too narrow, and its spin splittings have had only one test against measurement (Sakano et al., arXiv:1205.3005)."}, "notes": ["The bands, and so the gap, were made self-consistent with spin–orbit coupling, with no atom moved.", "The crystal has an inversion, which with time reversal keeps every level twofold, so no band's spins are split.", "Coordinates of k are in the reciprocal axes of the conventional cell.", "The remaining notes are on the crystal's structure and ground state.", "The gap in r²SCAN is typically 20 to 30% too narrow, by our tests."], "values": {"r²SCAN_gap_without_the_coupling_eV": 3.52, "r²SCAN_gap_with_the_coupling_eV": 3.52, "valence_top_at": "near k = (0.33, 0, 0.33)", "conduction_bottom_at": "A", "valence_spin_splitting_meV": 0, "valence_spin_splitting_coefficient_α_eV_Å": 0, "conduction_spin_splitting_meV": 0, "conduction_spin_splitting_coefficient_α_eV_Å": 0}, "structure": {"cell": {"a": 6.235, "c": 7.659}, "sites": [["Cs", "1a", 0, 0, 0], ["Cs", "2d", "1/3", "2/3", 0.3246], ["Sr", "1b", 0, 0, 0.5], ["Mg", "2d", "1/3", "2/3", 0.8388], ["H", "3e", 0.5, 0, 0], ["H", "6i", 0.1826, 0.8174, 0.6886]], "relaxed_in": "r²SCAN", "starting_structure": "a calculated one from the Alexandria database"}, "ground_state": {"method": "r²SCAN", "program": "dft", "energy_above_hull_meV_per_atom": 47, "magnetic_order": "none"}, "notes_on_the_results": {"notes": ["Without the coupling, neither edge is a threefold level that lies clear of the other bands, so no split-off energy is given."]}, "run_times": {"this_property": ["r²SCAN+SOC single point with band energies (15 atoms, 36 k-points, with a search for the band edges over many further k-points): 12 s on 16 vCPUs (Intel Xeon)."]}}